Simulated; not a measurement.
{"formula": "Sr3Zn9In2", "space_group": "Immm", "property": "orbital make-up of the electronic states", "method": {"name": "r²SCAN, with Löwdin's projections of the states", "program": "our DFT code", "known_error": "In our tests on 61 crystals, our DFT code and VASP agreed within 0.05 eV on a centre and 1 point on a share nine times in ten, but another choice of orbitals often changes a share by 10 to 60% of itself, and typically moves a centre by 0.1 eV, or by 0.3 for an early metal's d and 0.7 for a metal's p."}, "notes": ["Our DFT code projects the states on free atoms' orbitals, made orthogonal by Löwdin's method, and our own script averages over energy, so counts and shares are approximate.", "A shell's centre is the mean energy of the middle 80% of its filled states, over all its element's atoms, and its marks are the means around their 10% and 90% points. Its count includes its share of the bonds, so a formally empty shell has one too.", "In our tests against measurement (in arXiv:1505.05245 and arXiv:2007.11150), r²SCAN put the d states of Zn and Cd 1.6 to 3.2 eV too high.", "Energies are from the Fermi level, and states are counted down to −17 eV. A shell may have gaps between its marks, so its centre is a mean and needn't be a level. Weight in a distant band can pull a mark far out, and the centre too.", "Densities of states are of both spins, and are converged to about 5%, except beside narrow peaks and in dips. Those at the Fermi level are averaged over about 0.1 eV, so beside a steep edge they take in its tail.", "The empty d shell of Sr is projected on for the shares, and not for the counts.", "The d shell of Sr is wide enough to take in part of the neighbours' states, so its weight at the Fermi level can be too high.", "These states are calculated without spin–orbit coupling, which would split In 5p."], "caution": "Some of these results are doubtful; see the notes after them.", "structure": {"cell": {"a": 4.562, "b": 9.392, "c": 13.8}, "sites": [["Sr", "2a", 0, 0, 0], ["Sr", "4i", 0, 0, 0.2955], ["Zn", "2d", 0.5, 0, 0.5], ["Zn", "8l", 0, 0.2786, 0.1429], ["Zn", "8l", 0, 0.3607, 0.334], ["In", "4h", 0, 0.1956, 0.5]], "relaxed_in": "r²SCAN", "starting_structure": "a guess, made by putting other elements into a known structure and scaling its cell"}, "values": {"filled_shells": {"Zn 3d": {"electrons_per_atom": 10.0, "centre_eV": -7.47, "lower_mark_eV": -7.8, "upper_mark_eV": -7.1}, "In 5s": {"electrons_per_atom": 1.6, "centre_eV": -5.67, "lower_mark_eV": -8.4, "upper_mark_eV": -2.1}, "In 5p": {"electrons_per_atom": 3.3, "centre_eV": -2.78, "lower_mark_eV": -6.5, "upper_mark_eV": -0.6}}, "states_at_the_fermi_level_per_eV_per_atom": 0.45, "mean_states_per_eV_per_atom_in_ranges_from_the_fermi_level": {"−1.5 to 0 eV": 0.41, "−0.3 to 0 eV": 0.43, "0 to 0.3 eV": 0.41, "0 to 1.5 eV": 0.38}, "shares_at_the_fermi_level_percent": {"Sr 4d": 36, "In 5p": 17, "In 5s": 2, "Zn 3d": 1, "the rest": 44}, "states_at_the_fermi_level_per_eV_per_atom_of_its_element": {"Sr 4d": 0.76, "Zn 3d": 0.008, "In 5s": 0.06, "In 5p": 0.54}}, "ground_state": {"method": "r²SCAN", "program": "our DFT code", "energy_above_hull_meV_per_atom": 90, "magnetic_order": "none"}, "notes_on_the_results": {"notes": ["Within 1.5 eV of the Fermi level the density of states, per eV and atom and averaged over about 0.1 eV, is highest (0.45) at −1.15 eV. Within 1.5 eV of the Fermi level it is lowest (0.32) at +0.80 eV.", "The rest of the states lies in shells that aren't named, such as most elements' outer s, or in no orbital, as between the atoms. At the Fermi level it is so large that the named shells are a poor description. Most metals' empty p shells aren't projected on, so their neighbours' counts and shares take in part of that weight."]}, "run_times": {"this_property": ["Our DFT code, r²SCAN single point with density of states, 2 runs (14 atoms, 9×9×9 k-mesh, 16×16×16 k-mesh for the density of states): 76 to 81 s each on 16 vCPUs (AMD EPYC).", "Of these, the runs added for the analysis of the shells (methods run: r²SCAN) used 20 vCPU-minutes.", "Of these, the runs added for the analysis of the Fermi level (methods run: r²SCAN) used 22 vCPU-minutes.", "A calculation may also rest on runs that weren't added for it."]}}